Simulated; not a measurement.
{"property": "XPS core-level shifts at a defect", "host": "quartz-type GeO₂", "formula": "GeO2", "space_group": "P3_121", "defect": "Hf on a site of Ge next to Si on a site of Ge", "symbol": "Hf_Ge–Si_Ge(0)", "charge": 0, "series": ["Core-level shifts of Hf in quartz-type GeO₂", "Core-level shifts of Si in quartz-type GeO₂", "Core-level shifts of the host's atoms around a guest on a site of Ge next to Si on a site of Ge in quartz-type GeO₂"], "method": "Every value is calculated by DFT, and not measured, in the plane-wave PAW program VASP 6.6.1. The cell has 126 sites, on a lattice from r²SCAN in our DFT code, with one mean-value k-point, a cutoff of 410 eV, a finer grid for the density than usual and the PAW files Ge_d_GW, Hf_sv_GW, O and Si_GW. The start is the lowest state of this charge in an earlier search of many sites, shapes and spins, in r²SCAN and HSE06. Its relaxation is in the meta-GGA r²SCAN, as a closed shell. That state's bonds, charges and core levels are used to choose at most three atoms, within 5.5 Å of the defect. On that structure, r²SCAN, the screened hybrid HSE06 and the GGA PBEsol give each one's binding energy as the difference of two total energies (ΔSCF), without and with a whole core hole. Its electron leaves the cell, the valence electrons relax, and the atoms and the other core electrons are held. The hole has no spin, and there is no spin–orbit coupling. Such an energy holds a constant of the PAW file, so only its shift is given, from a reference in the same supercell. Our own code aligns each cell with the perfect one by its far atoms' core levels, and takes out the potential of a charged defect's images, as Kumagai and Oba's point charges (Phys. Rev. B 89, 195205) in the crystal's calculated static permittivity. Bader charges are from critic2, with the smooth valence density summed in the whole density's basins, so they can differ from all-electron ones. The warm-ups start from neutral atoms' density, which in a charged cell draws a harmless warning from VASP's mixer (BRMIX).", "definitions": "A positive shift is to a higher binding energy. It's that between two peaks of one sample, with one Fermi level, in the limit of few defects. A defect that moves the Fermi level also moves all the peaks together, which isn't counted. A charged defect's own potential is counted, with no screening by free carriers or by a nearby defect of the other sign. The initial-state part is from the Kohn–Sham core level in the ground state, and the screening part is the rest, which is negative where the electrons screen the hole better than at the reference. The final state is the one that an SCF with a closed shell reached, and there are no satellites, widths or intensities. Few atoms lie beside a dilute defect, so a shift doesn't show that its peak could be seen. A small v is a vacancy.", "lab_check": "This method missed its lab check, whose mark was a mean miss of 25%. On 36 shifts of a host's atom with one or two known bonds changed, r²SCAN's mean miss was 0.63 eV, or 56% of the measured shifts' mean size (59% in HSE06 and 52% in PBEsol). Of the 34 that were measured at 0.3 eV or more, it gave 33 the right sign and 1 almost no shift, but it gave the smaller shift of Si–H in silicon the wrong sign. All are lines of O, C, Si, Ge or As, so no metal's line was checked, and none was measured at a lone defect in a bulk crystal. They are of the same bond at a surface, at an interface or in a film, where its strain, screening and charge differ. Our shift was too large in 13 of the 14 where our defect was charged (mostly O–H), and too small in 15 of the 22 where it was neutral. On 6 shifts between two forms of a guest, mostly in heavily doped or implanted samples, r²SCAN's mean miss was 2.55 eV (89%), with every sign right. Most of that miss is from two shifts in SiO₂ between forms of opposite charge, which it made about 2.5 times too large.", "known_error": "In our tests in r²SCAN, a cell about twice as large moved 35 shifts at 16 charged defects by a mean 0.02 eV (1.5% of their mean size) and at most 0.08, and 12 shifts at 6 neutral ones by a mean 0.04 eV (6%) and at most 0.15, at a deep defect in silicon. A cutoff of 600 eV with harder PAW files for the light elements moved 20 shifts by a mean 0.01 eV (0.7%). Like atoms' core levels in the perfect cells differ by up to 0.04 eV, and mostly by under 0.01, so a shift of under 0.1 eV means little. Searching 61 defects again, with three times the random moves, found a lower state at 7 of their 183 stable charges (4%).", "notes": ["In our tests on a few gas molecules, this PAW file for Hf, with its frozen core, made Hf 4f shifts from the HfO₂ molecule's line about 0.3 eV (19%) larger than all-electron ΔSCF's in PySCF.", "In our tests on a few gas molecules, the frozen core of this PAW file for Si made Si 2p shifts about 10% larger than all-electron ΔSCF's in PySCF with bonds to F or Cl, and about 20% with bonds to O."], "lines": [{"line": "Hf 4f", "atom": "Hf1", "which": "the defect's own Hf", "neighbours_in_r²SCAN": "4 O at 1.94 Å", "Bader_charge_in_r²SCAN_e": 2.59, "against": "the line of Hf_Ge(0) in the same crystal", "shift_eV": {"r²SCAN": 0.06, "HSE06": 0.06, "PBEsol": 0.05}, "agreement_between_methods": "The three methods agree that it's within 0.1 eV of zero. They span 0.01 eV.", "parts_in_r²SCAN_eV": {"initial_state": 0.02, "screening": 0.04}, "alignment_and_images_included_in_r²SCAN_eV": 0.01, "reference_sites_in_r²SCAN": [{"neighbours": "4 O at 1.94 Å", "Bader_charge_e": 2.58}], "shift_in_r²SCAN_in_a_cell_of_270_sites_eV": 0.04}, {"line": "Si 2p", "atom": "Si2", "which": "the defect's own Si", "neighbours_in_r²SCAN": "4 O at 1.61 to 1.64 Å", "Bader_charge_in_r²SCAN_e": 3.23, "against": "the line of Si_Ge(0) in the same crystal", "shift_eV": {"r²SCAN": -0.26, "HSE06": -0.27, "PBEsol": -0.24}, "agreement_between_methods": "The three methods agree on the sign. They span 0.03 eV, or 12% of their mean size.", "parts_in_r²SCAN_eV": {"initial_state": -0.24, "screening": -0.02}, "alignment_and_images_included_in_r²SCAN_eV": 0.08, "reference_sites_in_r²SCAN": [{"neighbours": "4 O at 1.63 Å", "Bader_charge_e": 3.24}], "shift_in_r²SCAN_in_a_cell_of_270_sites_eV": -0.25}, {"line": "O 1s", "atom": "O3", "which": "the O whose bonds the defect changes most, or one of several such, which is on or near a site of its own, 1.6 Å from the nearest part of the defect", "neighbours_in_r²SCAN": "1 Si at 1.61 Å and 1 Hf at 1.94 Å", "Bader_charge_in_r²SCAN_e": -1.45, "against": "the line of O in the perfect crystal", "shift_eV": {"r²SCAN": -0.62, "HSE06": -0.66, "PBEsol": -0.61}, "agreement_between_methods": "The three methods agree on the sign. They span 0.05 eV, or 8% of their mean size.", "parts_in_r²SCAN_eV": {"initial_state": -0.89, "screening": 0.27}, "alignment_and_images_included_in_r²SCAN_eV": 0.09, "reference_sites_in_r²SCAN": [{"neighbours": "2 Ge at 1.75 to 1.76 Å", "Bader_charge_e": -1.26}], "shift_in_r²SCAN_in_a_cell_of_270_sites_eV": -0.63}], "structure_in_r²SCAN": {"shape": "One Hf lies on a 4-fold site of Ge, with 4 O at 1.94 Å. One Si lies on a 4-fold site of Ge, with 4 O at 1.61 to 1.64 Å. Those two atoms are 3.26 Å apart.", "largest_force_eV_per_Å": 0.03, "triplet_above_the_closed_shell_at_this_structure_and_k_point_eV": 4.54, "nearest_and_most_shifted_atoms": {"columns": "atom, x, y and z (Å from the defect's middle), Bader charge (e), and initial-state shift (eV; Ge 2p, Hf 4f, O 1s and Si 2p) from its own site in the perfect crystal, or for one of the defect's own atoms from its reference", "rows": ["Hf1 1.291 0.263 0.963 +2.59 +0.02", "Si2 -1.291 -0.263 -0.963 +3.23 -0.24", "O3 0.234 -0.469 -0.493 -1.45 -0.89", "O4 -1.929 -1.681 -1.425 -1.45 -0.32", "O5 -1.397 0.778 -2.219 -1.45 -0.26", "O6 -2.065 0.352 0.342 -1.45 -0.31", "O7 3.117 0.468 0.345 -1.26 -0.56", "O8 0.623 1.954 1.637 -1.26 -0.57", "O9 1.143 -0.963 2.461 -1.25 -0.57", "Ge10 -0.358 2.080 -2.739 +2.53 +0.08", "Ge11 -3.688 0.165 0.950 +2.53 -0.02", "Ge12 -2.903 -2.187 -2.781 +2.54 -0.01", "O13 0.645 2.480 -1.338 -1.27 +0.12", "Ge14 -0.420 2.267 2.994 +2.51 -0.14", "O15 -4.572 -0.521 -0.400 -1.26 -0.09", "Ge16 3.957 -0.279 -0.982 +2.51 -0.15", "Ge17 2.150 -2.275 2.972 +2.52 -0.17"]}, "references": {"Hf_Ge(0)": "One Hf lies on a 4-fold site of Ge, with 4 O at 1.94 Å.", "Si_Ge(0)": "One Si lies on a 4-fold site of Ge, with 4 O at 1.63 Å."}, "primitive_cell_Å": ["4.9873 0.0000 0.0000", "-2.4936 4.3191 0.0000", "0.0000 0.0000 5.6746"], "supercell_matrix": [[0, 1, -2], [2, -1, 0], [-3, -2, 0]], "nearest_image_Å": 12.4}, "run_times": ["r²SCAN relaxation in VASP, with core levels and a triplet's single point, 3 runs (126 atoms): 1,317 to 1,577 s each on 16 vCPUs (AMD EPYC, Intel Xeon).", "r²SCAN relaxation of the perfect cell in VASP, with core levels (126 atoms): 855 s on 16 vCPUs (AMD EPYC).", "r²SCAN single point in VASP, and its Bader charges in critic2, 4 runs (126 atoms): 461 to 512 s each on 16 vCPUs (AMD EPYC, Intel Xeon).", "r²SCAN single points without a core hole and with each, in VASP, from a semilocal warm-up, 4 runs (126 atoms): 571 to 1,520 s each on 16 vCPUs (AMD EPYC, Intel Xeon).", "HSE06 single point without a core hole, in VASP, from a semilocal warm-up, 4 runs (126 atoms): 973 to 1,897 s each on 16 vCPUs (AMD EPYC, Intel Xeon).", "HSE06 single point with a core hole, in VASP, from a semilocal warm-up, 6 runs (126 atoms): 1,182 to 1,567 s each on 16 vCPUs (AMD EPYC, Intel Xeon).", "PBEsol single points without a core hole and with each, in VASP, from a semilocal warm-up, 4 runs (126 atoms): 282 to 728 s each on 16 vCPUs (AMD EPYC, Intel Xeon).", "PBEsol single point without a core hole, in VASP, from a semilocal warm-up (126 atoms): 123 s on 16 vCPUs (AMD EPYC).", "r²SCAN relaxation in VASP, with core levels and a triplet's single point, 3 runs (270 atoms): 4,392 to 6,423 s each on 32 vCPUs (AMD EPYC, Intel Xeon).", "r²SCAN relaxation of the perfect cell in VASP, with core levels (270 atoms): 2,061 s on 32 vCPUs (AMD EPYC).", "r²SCAN single points without a core hole and with each, in VASP, from a semilocal warm-up, 4 runs (270 atoms): 891 to 4,684 s each on 32 vCPUs (AMD EPYC, Intel Xeon)."]}